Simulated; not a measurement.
{"material": "amorphous In₇₇Ga₁₇Sn₆ oxide", "family": "amorphous oxide semiconductors", "design": {"base": "In", "second": "Sn", "second_percent": 6, "third": "Ga", "third_percent": 17, "fourth": null, "fourth_percent": 0}, "nominal_atomic_percent": {"Ga": 6.72, "In": 30.43, "O": 60.47, "Sn": 2.37}, "method": "One cell of this glass, which learned potentials quenched from the melt and DFT then relaxed. One cell's values scatter about the glass's. Springs kept the hot anions from pairing. So fast a quench leaves more disorder than a real glass has, and the composition may really crystallise or unmix. VASP then calculated the cells in r²SCAN+rVV10 at one k-point, without spin. A cell counts as relaxed if no force is over 0.15 eV/Å. A learned potential proposes how the ions follow a strain or a field, and directions in which it slides are pinned. That can leave one cell's modulus a fifth too high. The moduli are Voigt's averages, an upper bound. Neighbours are counted within 1.32 times the cation's usual distance to its three nearest anions, and their means are over the cations. The mean bond length averages each kind of bond's median. The formation energy is from the elements' crystals and molecules, whose runs had their own cutoff and k-meshes, with no correction. The electrons' responses are plain r²SCAN's. ε∞ is from our DFT code, by perturbation theory on a 3×3×3 mesh, with the cells as VASP had relaxed them. The ions' part of κ is VASP's, with Born charges from a finite field at one k-point. The spectrum is VASP's, of independent electrons on a 3×3×3 mesh, with the empty bands raised by HSE06's shift. Tauc's line is fitted where α is 30,000 to 200,000 per cm, and no gap is given where it ends well below the cells' lowest transitions. The index is at 633 nm, from our DFT code's ε∞, with that spectrum's dispersion.", "check_against_measurements": {"summary": "Against measurements on dense films and bulk glasses of oxides and oxynitrides, this method's mean error, and its root-mean-square error in a change, were: density 1% low and 5% (45 cases); Young's modulus 18% low and 21% (29 cases); index 1% high and 3% (34 cases); dielectric constant κ 3% low and 37% (76 cases); Tauc gap 13% low and 23% (31 cases, and 1 with no value). Over amorphous materials of all sorts, they were 1% high and 2% for 50 bond lengths, and 1% high and 13% for 53 coordination numbers. No formation energy or thermal conductivity was compared. Those cases had ε∞ from VASP's finite field at one k-point, so the index and κ with our DFT code's ε∞ haven't been compared with measurements.", "properties": {"density": {"bar": "met", "least_change_taken_as_resolved": "12%"}, "Young's modulus": {"bar": "missed, with an error in a change of 21% (23% among films), against a bar of 11% and 64% for predicting no change", "least_change_taken_as_resolved": "26%"}, "refractive index": {"bar": "missed, with an error in a change of 4.1% among films, against a bar of 3.5% and 19% for predicting no change", "least_change_taken_as_resolved": "7%"}, "dielectric constant κ": {"bar": "missed, with an error in a change of 37% (45% among films), against a bar of 15% and 90% for predicting no change", "least_change_taken_as_resolved": "57%"}, "mean bond length": {"bar": "missed, with an error in a change of 2.7% among films, against a bar of 2% and 22% for predicting no change", "least_change_taken_as_resolved": "4%"}, "mean coordination number": {"bar": "missed, with an error in a change of 13% (15% among films), against a bar of 10% and 69% for predicting no change", "least_change_taken_as_resolved": "17%"}}}, "atoms_in_the_cell": {"Ga": 6, "In": 30, "O": 60, "Sn": 3}, "density_g_per_cm3": 6.835, "youngs_modulus_gpa": 111.626, "mean_coordination": 5.744, "mean_bond_length_angstrom": 2.135, "formation_energy_ev_per_atom": -1.84, "static_dielectric_constant": 17.082, "refractive_index": 2.168, "bulk_modulus_gpa": 127.495, "shear_modulus_gpa": 41.218, "electronic_dielectric_constant": 4.434, "hse06_gap_between_levels_at_gamma_ev": 2.336, "failures": [], "structure_from_the_learned_potential": {"cubic_cell_side_angstrom": 10.82, "positions_angstrom": {"Ga": [[9.032, 1.891, 4.674], [0.253, 9.56, 1.218], [10.309, 7.339, 6.842], [5.157, 5.38, 7.776], [8.677, 0.85, 1.605], [6.281, 7.648, 5.366]], "In": [[8.244, 10.239, 6.798], [2.844, 2.274, 8.455], [8.558, 8.283, 3.62], [5.811, 1.449, 10.738], [10.46, 2.074, 7.687], [6.283, 0.46, 4.317], [4.265, 3.646, 5.172], [7.808, 6.782, 8.544], [8.143, 3.866, 10.216], [0.146, 2.429, 0.258], [2.197, 5.426, 8.3], [5.671, 9.201, 0.943], [2.79, 7.588, 10.769], [9.435, 4.246, 2.524], [3.278, 0.058, 6.27], [3.18, 9.746, 3.289], [7.573, 6.795, 1.023], [0.304, 9.786, 5.077], [6.199, 2.11, 7.45], [1.857, 4.569, 2.375], [8.35, 9.764, 9.754], [2.953, 7.31, 5.811], [5.16, 8.685, 8.479], [0.752, 4.279, 5.605], [6.298, 3.613, 2.674], [4.776, 4.98, 10.644], [1.464, 1.655, 3.254], [0.548, 7.181, 3.431], [0.686, 10.071, 8.628], [8.024, 4.832, 5.691]], "O": [[0.127, 4.731, 1.02], [9.717, 3.187, 6.051], [10.369, 9.355, 3.015], [6.15, 4.128, 6.589], [1.855, 2.691, 1.541], [4.173, 9.194, 10.259], [9.436, 6.752, 2.14], [1.368, 3.558, 7.543], [7.093, 8.498, 2.214], [8.925, 8.444, 7.859], [1.908, 8.506, 4.45], [4.198, 1.003, 9.486], [0.661, 8.835, 7.017], [7.034, 2.324, 9.274], [8.86, 5.971, 10.213], [10.045, 7.823, 5.05], [6.901, 8.16, 10.082], [3.84, 4.088, 8.926], [9.12, 5.855, 7.146], [5.531, 6.493, 1.128], [10.25, 0.382, 0.81], [5.322, 2.264, 3.93], [7.245, 9.274, 5.135], [1.116, 6.22, 6.566], [4.978, 4.893, 3.602], [4.629, 0.244, 1.34], [8.898, 2.61, 1.038], [8.06, 0.77, 3.318], [4.003, 6.666, 9.066], [6.46, 5.201, 9.206], [3.612, 8.971, 7.079], [0.044, 5.126, 3.829], [4.669, 7.566, 4.522], [1.169, 6.618, 9.664], [1.939, 0.269, 4.64], [8.026, 3.551, 4.027], [3.715, 5.399, 6.525], [10.349, 2.313, 3.389], [3.863, 8.357, 1.92], [9.976, 3.173, 9.381], [4.549, 10.342, 4.681], [7.481, 6.529, 4.549], [1.105, 7.704, 1.417], [2.486, 6.132, 3.635], [4.213, 1.952, 6.732], [6.076, 7.119, 7.186], [7.641, 4.729, 1.443], [1.59, 0.764, 7.429], [1.902, 10.654, 1.872], [2.271, 3.356, 4.414], [1.612, 1.384, 9.985], [5.399, 3.241, 0.818], [7.376, 1.287, 5.972], [9.627, 0.22, 8.514], [1.602, 9.499, 10.363], [6.662, 10.268, 8.236], [9.848, 8.619, 10.796], [3.145, 5.663, 1.05], [9.806, 0.427, 5.715], [7.337, 0.055, 0.481]], "Sn": [[4.284, 6.548, 2.754], [2.975, 0.129, 0.091], [10.556, 6.645, 0.277]]}}, "structure_relaxed_by_dft": {"cubic_cell_side_angstrom": 10.796, "positions_angstrom": {"Ga": [[9.005, 1.888, 4.666], [0.262, 9.541, 1.211], [10.286, 7.321, 6.826], [5.148, 5.359, 7.756], [8.662, 0.845, 1.602], [6.269, 7.633, 5.358]], "In": [[8.233, 10.227, 6.782], [2.838, 2.266, 8.435], [8.539, 8.268, 3.613], [5.803, 1.444, 10.716], [10.446, 2.066, 7.663], [6.265, 0.451, 4.306], [4.253, 3.633, 5.163], [7.791, 6.768, 8.523], [8.124, 3.858, 10.183], [0.149, 2.434, 0.258], [2.193, 5.411, 8.271], [5.655, 9.186, 0.947], [2.787, 7.573, 10.742], [9.4, 4.245, 2.516], [3.271, 0.054, 6.27], [3.187, 9.735, 3.284], [7.549, 6.781, 1.014], [0.313, 9.775, 5.064], [6.182, 2.075, 7.439], [1.861, 4.548, 2.374], [8.334, 9.751, 9.738], [2.941, 7.298, 5.806], [5.153, 8.676, 8.464], [0.746, 4.269, 5.587], [6.278, 3.588, 2.662], [4.763, 4.968, 10.622], [1.46, 1.647, 3.244], [0.554, 7.161, 3.426], [0.671, 10.032, 8.615], [8.005, 4.802, 5.682]], "O": [[0.133, 4.713, 1.013], [9.683, 3.192, 6.038], [10.333, 9.359, 3.0], [6.132, 4.101, 6.572], [1.878, 2.676, 1.529], [4.165, 9.186, 10.237], [9.414, 6.737, 2.131], [1.369, 3.545, 7.517], [7.058, 8.47, 2.227], [8.906, 8.43, 7.836], [1.91, 8.495, 4.432], [4.198, 0.993, 9.459], [0.675, 8.812, 6.998], [7.02, 2.321, 9.257], [8.843, 5.958, 10.184], [10.025, 7.818, 5.035], [6.885, 8.15, 10.055], [3.837, 4.072, 8.908], [9.098, 5.837, 7.13], [5.508, 6.493, 1.116], [10.224, 0.381, 0.767], [5.293, 2.244, 3.918], [7.234, 9.259, 5.128], [1.11, 6.204, 6.541], [4.958, 4.87, 3.58], [4.616, 0.255, 1.363], [8.867, 2.608, 1.032], [8.042, 0.751, 3.315], [3.989, 6.655, 9.048], [6.454, 5.183, 9.195], [3.605, 8.945, 7.073], [0.032, 5.114, 3.821], [4.656, 7.542, 4.513], [1.165, 6.598, 9.634], [1.947, 0.282, 4.64], [7.996, 3.535, 4.011], [3.697, 5.383, 6.507], [10.322, 2.305, 3.361], [3.845, 8.34, 1.914], [9.957, 3.169, 9.348], [4.549, 10.297, 4.693], [7.481, 6.51, 4.552], [1.106, 7.683, 1.418], [2.478, 6.111, 3.64], [4.2, 1.946, 6.715], [6.063, 7.105, 7.177], [7.606, 4.721, 1.432], [1.581, 0.752, 7.422], [1.891, 10.637, 1.874], [2.262, 3.341, 4.401], [1.619, 1.395, 9.968], [5.366, 3.227, 0.816], [7.373, 1.291, 5.947], [9.592, 0.223, 8.496], [1.604, 9.478, 10.345], [6.629, 10.275, 8.203], [9.833, 8.594, 10.755], [3.128, 5.646, 1.044], [9.808, 0.444, 5.714], [7.313, 0.041, 0.489]], "Sn": [[4.271, 6.533, 2.75], [2.97, 0.139, 0.097], [10.535, 6.625, 0.274]]}}, "run_times": ["r²SCAN response to a field in our DFT code, 4 runs (99 to 101 atoms): 27 to 32 s each on one H100."]}